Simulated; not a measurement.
{"formula": "BiCuO2", "space_group": "C2/m", "property": "large polarons", "method": {"name": "r²SCAN, by Fröhlich's model and Feynman's solution of it, from the band masses, the Born charges and the vibrations at Γ", "program": "dft", "known_error": "In our tests on six simple semiconductors and halides, the electrons' coupling lay within 20% of the value that follows from measurements in five (listed by Devreese, arXiv:cond-mat/0004497) and was half of it in CuCl (whose measured phonon we took from memory), and holes, edges of d or f bands and compounds of Pb, Bi or Po weren't tested."}, "notes": ["Spin–orbit coupling is left out. Where an edge is made of the levels of Bi, other than s levels, it can change that carrier's mass severalfold, and the other values change with the mass.", "Masses are in electron masses, at the polar phonons' energy from each band edge, and α is the Fröhlich coupling. The model leaves out short-range forces, which can trap a carrier whatever its α.", "Here k is in the reciprocal vectors of the cell that is given.", "The remaining notes are on the crystal's structure and ground state.", "r²SCAN binds monovalent Cu in oxides too weakly against divalent Cu and the metal, by about 0.1 eV for each Cu atom in our test against measurement. So it makes Cu₂O unstable against CuO and Cu, though the real one is stable.", "r²SCAN puts Cu's and Ag's filled d levels too high, so such a compound's gap is typically 0.8 to 1.5 eV too narrow, and can close.", "With spin–orbit coupling a gap in r²SCAN is usually too narrow, so it needn't be nearer the real one than the gap without."], "caution": "Some of these results are doubtful; see the notes after them.", "values": {"electron_frohlich_coupling": 1.62, "electron_polaron_binding_meV": 54, "electron_polaron_mass_m_e": 0.54, "hole_frohlich_coupling": 4.65, "hole_polaron_binding_meV": 160, "hole_polaron_mass_m_e": null, "mean_longitudinal_polar_phonon_meV": 33}, "structure": {"cell": {"a": 11.408, "b": 3.594, "c": 6.799, "beta": 99.35}, "sites": [["Bi", "4i", 0.2442, 0, 0.7363], ["Cu", "2a", 0, 0, 0], ["Cu", "2d", 0, 0.5, 0.5], ["O", "4i", 0.1515, 0, 0.1294], ["O", "4i", 0.3415, 0, 0.4897]], "relaxed_in": "r²SCAN", "starting_structure": "a calculated one from the Alexandria database"}, "ground_state": {"method": "r²SCAN", "program": "dft", "energy_above_hull_meV_per_atom": 100, "magnetic_order": "none"}, "notes_on_the_results": {"notes": ["ε∞ is 5.95 and ε₀ is 26.7, and 1/ε∞ − 1/ε₀, as a mean over directions, is 0.121. The longitudinal polar modes that screen most lie between 12 and 61 meV. One mean stands for them only roughly.", "Electrons, at Γ: the conductivity mass is 0.39, and α uses ⟨√m⟩² = 0.39. Summed over the polar modes, α is 1.62, and with a mean phonon of 33 meV the length √(ħ/2mω) is 17.2 Å. The polaron is bound by 54.1 meV, and its mass is 0.54.", "Holes, at a point near k = (1, 0.44, 0): the conductivity mass is 2.5, and α uses ⟨√m⟩² = 3.2. Summed over the polar modes, α is 4.65, and with a mean phonon of 32 meV the length √(ħ/2mω) is 6.1 Å. The polaron is bound by 160 meV, and its mass is 15. With the band's anisotropy, the coupling adds to the polaron's mass, to first order, as α = 6.30 would in a round band. By direction and band, the masses run from about 1.3 to 36 or more, so one mass stands for them only roughly. The polaron's mass counts as no value, since at so strong a coupling it rises steeply with any error in α, and the carrier may trap itself. Many carriers would lie further from the edge than the band was followed, so the conductivity mass and the polaron's mass are rough.", "Each band within 0.12 eV of an edge is calculated out to 0.4 Å⁻¹ from it, and interpolated smoothly between the calculated directions. The conductivity mass is from the carriers' mean squared speed in those bands, by Boltzmann's weights. Their kT is set to two fifths of the phonons' energy, so that a parabolic band's current would be carried at that energy.", "For the coupling and the range of masses, a band is taken as a parabola in each direction, which understates α and the polaron's mass where it flattens further out. Where it doesn't reach the phonons' energy, the parabola is fitted where it comes nearest to that, and is rough. In the coupling, a split-off band counts by its Boltzmann factor at 300 K, or is left out if it's over 0.04 eV away and flat in some direction. A polaron's mass is the conductivity mass times the factor that Feynman's whole solution gives for the ellipsoid that best fits its band.", "With so narrow a calculated gap, ε∞ and a light band's mass can be far off, and the polarons' values with them.", "The remaining notes are on the crystal's structure and ground state.", "Another structure of this formula, one from the Materials Project in space group P2_1/m, lies 51 meV per atom below the crystal."]}, "run_times": {"this_property": ["r²SCAN DFPT Γ-point phonons, permittivity and Born charges with their ground state (8 atoms, 120 k-points, further k-points of its own for the field's response): 37 s on 16 vCPUs (AMD EPYC).", "r²SCAN single point with band energies, 3 runs (8 atoms, 80 k-points): from 8 s (bands at 15 k-points) to 12 s (bands at 105 k-points) on 4 vCPUs (AMD EPYC), summing to 28 s.", "r²SCAN single point with band energies (8 atoms, 80 k-points, bands at 196 k-points): 5 s on 16 vCPUs (AMD EPYC).", "r²SCAN single point with band energies, 3 runs (8 atoms, 80 k-points, bands at 15 k-points): 5 to 9 s each on 4 vCPUs (Intel Xeon), summing to 21 s.", "Together these used 14 vCPU-minutes."]}}